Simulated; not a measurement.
{"reaction": "Si(SiMe3)(OMe)3 → Si(OMe)3 + SiMe3", "what": "Loss of SiMe3 from trimethoxy(trimethylsilyl)silane as a radical, in the gas", "ligands": {"SiMe3": "trimethylsilyl", "OMe": "methoxo"}, "about": "Each species is calculated as one uncharged molecule in vacuum, in its lowest form found, whatever its form in a real solid, liquid or vapour. Molecules are chosen to fill series, and some have never been made.", "series": ["Loss of SiMe3 from M(SiMe3)(OMe)3 as a radical, in the gas", "Loss of X from Si(OMe)3X as a radical, in the gas", "Loss of SiMe3 from Si(SiMe3)Z3 as a radical, in the gas"], "method": {"program": "The DFT code, in Gaussian basis sets, with all electrons and scalar relativity (X2C).", "structures": "Shapes, conformers and spins were searched with the learned potential OrbMol-v2. The lowest few of each spin were then relaxed in PBE0-D3(BJ), which also gave the harmonic vibrations. That used x2c-TZVPPall on C and H, and the energies' basis on other atoms.", "energies": "Single points on those structures, each with a search for lower electronic states, in x2c-TZVPPall (quadruple zeta from K on) with added diffuse functions, and with no counterpoise correction. Open shells are unrestricted, and so is a singlet where that lowers it. Each species has the spin that is lowest in ωB97M-V, which is the main method. ωB97M(2) is a double hybrid.", "CCSD(T)": "On restricted Hartree–Fock orbitals, in x2c-TZVPPall, plus MP2's change on going to x2c-QZVPPall with added diffuse functions. Hf to Hg instead have cc-pwCVTZ-PP and cc-pwCVQZ-PP, with core potentials. The valence is correlated, with any shells just under it, and the rest is frozen. It isn't extrapolated to a complete basis.", "thermal_terms": "An ideal gas at 1 bar, of rigid rotors with PBE0-D3(BJ)'s unscaled harmonic vibrations. The entropy of modes under about 100 cm⁻¹ is damped by Grimme's formula. Only one conformer counts, so entropies and free energies of floppy molecules are rough. All the methods share these terms, and the spin–orbit shift.", "charges_and_bond_orders": "Intrinsic charges and spin populations come from the DFT code's own form of intrinsic atomic orbitals, and bond orders are Wiberg–Mayer indices in similar orbitals.", "spin_orbit_coupling": "Only degenerate radicals' first-order lowering is counted, from their PBE0 orbitals, or for a free atom from the DFT code's built-in PBE atom."}, "check_against_measurements": "On 36 measured main-group bond enthalpies (nearly all to H, halogens or alkyls, and none of them to Ga or In), ωB97M-V is off by a mean of 10 kJ/mol (3.1%), and passes the marks that were set beforehand. Its changes between like molecules are 18% off, and 40 of the 40 clear ones have the right sign. The other methods' mean errors are PBE0-D3(BJ) 4.7% on 39, r²SCAN-D4 5.4% on 39, ωB97M(2) 3.3%, CCSD(T) 3.3% on 38. Cases that the two ωB97M functionals were probably fitted to don't count for those.", "check_of_the_search": "Of 139 random reactions that were searched again, with 2.5 times the effort and other random starts, 0 of 263 species and 2 of 32 saddles came out over 4 kJ/mol lower. The largest fall in a barrier was 41 kJ/mol (13%). The reaction enthalpies moved by a mean of 0.1 kJ/mol (0.04%). That leaves out 1 whose repeat hadn't ended.", "products_less_reactants": {"enthalpy_at_298_K_kJ_per_mol": {"ωB97M-V": 350.5, "PBE0-D3(BJ)": 328.7, "r²SCAN-D4": 311.9, "ωB97M(2)": 343.6, "CCSD(T)": 343.0}, "agreement": "The 5 values agree on its sign. They span 39 kJ/mol, or 11% of ωB97M-V's.", "its_parts_kJ_per_mol": {"ωB97M-V electronic energy": 357.8, "spin–orbit shift": 0.0, "PBE0-D3(BJ) zero-point energy": -7.3, "heating to 298 K": 0.0}, "PBE0-D3(BJ)_entropy_at_298_K_J_per_mol_K": 178, "ωB97M-V_Gibbs_energy_at_1_bar_kJ_per_mol": {"298 K": 297, "500 K": 259, "700 K": 222}, "D3(BJ)_dispersion's_part_of_PBE0's_value_kJ_per_mol": 20.7}, "the_broken_bond_in_PBE0-D3(BJ)": {"ligand": "SiMe3", "distances_Å": {"Si–Si": 2.343}, "bond_order": 0.85, "relaxed_force_constant_N_per_m": 170, "ligand's_intrinsic_charge_e": -0.02, "ligand's_Bader_charge_e": 0.48, "electronic_energy_to_part_the_unrelaxed_fragments_kJ_per_mol": 339, "their_relaxation_afterwards_kJ_per_mol": {"the rest": -4, "the ligand": 0}}, "ceilings_on_the_rate": {"method": "A rough ceiling, as no path was searched: the equilibrium constant, times the rate at which the two products would rejoin if every collision of hard spheres 5 Å across did so, and at most kT/h. A barrier to rejoining, a change of spin or the need to line up makes the real rate lower, perhaps by powers of ten. It's the forward rate alone, in the high-pressure limit, so a small molecule at a reactor's pressure can be far slower, and a surface far faster. The rates aren't checked against measurements, and an error of 10 kJ/mol changes one 8-fold at 300 °C. The methods share their entropies, whose error can be tenfold too, and isn't in the spread.", "200 °C": {"log10_of_the_rate_per_s": {"ωB97M-V": -19.5, "PBE0-D3(BJ)": -17.0, "r²SCAN-D4": -15.2, "ωB97M(2)": -18.7, "CCSD(T)": -18.6}, "spread_across_methods_in_powers_of_ten": 4.3, "in_ωB97M-V": {"set_by": "the products' parting", "ΔH_kJ_per_mol": 348, "log10_of_the_prefactor_of_exp(−ΔH/RT)_per_s": 19.0}}, "300 °C": {"log10_of_the_rate_per_s": {"ωB97M-V": -12.7, "PBE0-D3(BJ)": -10.7, "r²SCAN-D4": -9.2, "ωB97M(2)": -12.1, "CCSD(T)": -12.0}, "spread_across_methods_in_powers_of_ten": 3.5, "in_ωB97M-V": {"set_by": "the products' parting", "ΔH_kJ_per_mol": 347, "log10_of_the_prefactor_of_exp(−ΔH/RT)_per_s": 18.9}}, "400 °C": {"log10_of_the_rate_per_s": {"ωB97M-V": -7.9, "PBE0-D3(BJ)": -6.2, "r²SCAN-D4": -4.9, "ωB97M(2)": -7.4, "CCSD(T)": -7.4}, "spread_across_methods_in_powers_of_ten": 3.0, "in_ωB97M-V": {"set_by": "the products' parting", "ΔH_kJ_per_mol": 345, "log10_of_the_prefactor_of_exp(−ΔH/RT)_per_s": 18.9}}}, "species": [{"species": "Si(SiMe3)(OMe)3", "name": "trimethoxy(trimethylsilyl)silane", "formula": "C6H18O3Si2", "spin": "singlet", "starts_relaxed": {"by the learned potential": 32, "by DFT, until clearly higher": 3}, "in_PBE0-D3(BJ)": {"bonds_to_the_centre": [{"ligand": "SiMe3", "count": 1, "distances_Å": {"Si–Si": 2.343}, "bond_order": 0.85, "relaxed_force_constant_N_per_m": 170, "ligand's_intrinsic_charge_e": -0.02}, {"ligand": "OMe", "count": 2, "distances_Å": {"Si–O": 1.639}, "bond_order": 0.76, "relaxed_force_constant_N_per_m": 455, "ligand's_intrinsic_charge_e": -0.46}, {"ligand": "OMe", "count": 1, "distances_Å": {"Si–O": 1.649}, "bond_order": 0.74, "relaxed_force_constant_N_per_m": 430, "ligand's_intrinsic_charge_e": -0.47}], "angles_degrees": {"O–Si–O": [104, 107, 111], "O–Si–Si": [106, 114]}, "centre's_charge_e": {"intrinsic": 1.4, "Bader": 2.0}, "dipole_moment_D": 1.07, "highest_filled_level_eV": -7.05, "orbital_gap_eV": 6.8, "zero_point_energy_kJ_per_mol": 630.3, "entropy_at_298_K_J_per_mol_K": 586, "strongest_harmonic_infrared_bands_[cm⁻¹,km/mol]": [[728, 153], [857, 127], [1134, 293], [1143, 262], [1212, 244]], "atoms_Å": "Si 0.000 0.000 0.000; C -0.106 -3.417 -0.266; Si 1.154 -2.038 -0.078; C 2.335 -2.058 -1.538; C 2.118 -2.273 1.520; H -0.674 -3.299 -1.190; H 0.387 -4.393 -0.292; H -0.815 -3.417 0.564; H 3.112 -1.297 -1.438; H 2.827 -3.031 -1.621; H 1.798 -1.868 -2.470; H 2.676 -3.212 1.498; H 1.451 -2.301 2.385; H 2.832 -1.461 1.678; C -1.166 0.156 2.431; O -1.272 0.014 1.035; H -0.559 1.024 2.699; H -0.723 -0.735 2.890; H -2.169 0.287 2.838; C -1.476 1.294 -1.843; O -0.602 0.238 -1.503; H -2.429 1.198 -1.317; H -1.040 2.267 -1.599; H -1.657 1.252 -2.917; C 2.161 1.603 -0.108; O 0.930 1.272 0.487; H 2.922 0.842 0.092; H 2.069 1.723 -1.192; H 2.505 2.548 0.316"}}, {"species": "Si(OMe)3", "name": "trimethoxosilicon", "formula": "C3H9O3Si", "spin": "doublet", "⟨S²⟩_in_ωB97M-V": 0.751, "starts_relaxed": {"by the learned potential": 32, "by DFT, until clearly higher": 2}, "in_PBE0-D3(BJ)": {"bonds_to_the_centre": [{"ligand": "OMe", "count": 3, "distances_Å": {"Si–O": 1.635}, "bond_order": 0.82, "relaxed_force_constant_N_per_m": 456, "ligand's_intrinsic_charge_e": -0.45}], "angles_degrees": {"O–Si–O": [108]}, "centre's_charge_e": {"intrinsic": 1.34, "Bader": 2.45}, "centre's_intrinsic_spin_population": 0.73, "dipole_moment_D": 0.55, "highest_filled_level_eV": -5.62, "orbital_gap_eV": 3.81, "zero_point_energy_kJ_per_mol": 335.6, "entropy_at_298_K_J_per_mol_K": 427, "strongest_harmonic_infrared_bands_[cm⁻¹,km/mol]": [[823, 181], [1141, 726], [1209, 246], [3029, 204], [3098, 80]], "atoms_Å": "Si 0.000 0.000 0.000; C 1.445 -1.307 1.879; O 1.193 -0.985 0.527; H 1.682 -0.411 2.458; H 2.299 -1.983 1.908; H 0.588 -1.808 2.337; C 0.248 -0.805 -2.572; O 0.193 0.224 -1.608; H 0.373 -0.341 -3.551; H 1.093 -1.473 -2.386; H -0.674 -1.394 -2.581; C -0.594 2.602 0.453; O 0.165 1.447 0.743; H -0.453 2.915 -0.584; H -1.661 2.433 0.629; H -0.255 3.400 1.113"}}, {"species": "SiMe3", "name": "trimethylsilyl radical", "formula": "C3H9Si", "smiles": "C[Si](C)C", "spin": "doublet", "⟨S²⟩_in_ωB97M-V": 0.751}], "run_times": ["search over shapes, conformers and spins, with the learned potential OrbMol-v2, 3 runs (13 to 29 atoms): 19 to 119 s each on 4 vCPUs (AMD EPYC).", "PBE0-D3(BJ) relaxations and vibrations, in the DFT code (29 atoms): 250 s on 16 vCPUs (AMD EPYC).", "single points in four functionals, with PBE0's charges and bond orders, in the DFT code (29 atoms): 145 s on 16 vCPUs (AMD EPYC).", "PBE0-D3(BJ) relaxations and vibrations, in the DFT code (16 atoms): 60 s on 8 vCPUs (AMD EPYC).", "single points in four functionals, with PBE0's charges and bond orders, in the DFT code (16 atoms): 38 s on 8 vCPUs (AMD EPYC).", "PBE0-D3(BJ) relaxations and vibrations, in the DFT code (13 atoms): 36 s on 4 vCPUs (AMD EPYC).", "single points in four functionals, with PBE0's charges and bond orders, in the DFT code (13 atoms): 38 s on 4 vCPUs (AMD EPYC).", "CCSD(T) in a triple-zeta basis, and MP2 in a quadruple-zeta one, in the DFT code (29 atoms): 47 s on one H200.", "CCSD(T) in a triple-zeta basis, and MP2 in a quadruple-zeta one, in the DFT code, 2 runs (13 to 16 atoms): 49 to 532 s each on 16 vCPUs (AMD EPYC).", "PBE0-D3(BJ) single points of the two unrelaxed fragments, in the DFT code (16 atoms): 8 s on 8 vCPUs (AMD EPYC)."]}